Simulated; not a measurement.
{"formula": "Ba8IrPdAu2", "space_group": "P2/m", "property": "plasma frequency and Fermi velocity", "method": {"name": "r²SCAN", "program": "The DFT code and BoltzTraP2 26.3.1", "known_error": "In our tests on 28 metals, its plasma frequencies missed the measured ones by 13% in the median and were mostly too high, most of all in the magnets Fe and FeSn, at 1.7 and 2.6 times the measured."}, "notes": ["BoltzTraP2 interpolated the bands from 292 irreducible k-points. The sums over the Fermi surface are at 300 K, without spin–orbit coupling. The plasma frequency is Drude's, unscreened. All electrons are taken to have one mean free path λ, which isn't calculated. Correlations that make electrons heavier are left out."], "values": {"plasma_frequency_eV": 1.81, "rms_fermi_velocity_1e5_m_per_s": 3.49, "resistivity_times_mean_free_path_1e-16_ohm_m2": 55.3, "lowest_plasma_frequency_eV": 1.63, "highest_plasma_frequency_eV": 1.93, "resistivity_times_mean_free_path_along_best_axis_1e-16_ohm_m2": 52.1, "resistivity_times_mean_free_path_along_worst_axis_1e-16_ohm_m2": 61.6}, "structure": {"cell": {"a": 7.6, "b": 9.44, "c": 7.677, "beta": 90.55}, "sites": [["Ba", "2m", 0.2707, 0, 0.2963], ["Ba", "2n", 0.2807, 0.5, 0.3064], ["Ba", "4o", 0.2035, 0.2401, 0.8199], ["Ir", "1a", 0, 0, 0], ["Pd", "1b", 0, 0.5, 0], ["Au", "2l", 0.5, 0.2477, 0.5]], "relaxed_in": "r²SCAN", "starting_structure": "a calculated one from the Alexandria database"}, "ground_state": {"method": "r²SCAN", "program": "dft", "energy_above_hull_meV_per_atom": 0, "magnetic_order": "none"}, "notes_on_the_results": {"notes": ["The plasma frequency is 1.93 eV along b, 1.86 along [101] and 1.63 at 2° from [10−1], with a root mean square of 1.81. On their own k-mesh, these sums have 0.47 states per eV and atom at the Fermi level.", "The resistivity times λ is 52.1 × 10⁻¹⁶ Ω m² along b, 53.1 at 4° from [101] and 61.6 at 5° from [10−1], with a harmonic mean of 55.3."]}, "run_times": {"this_property": ["r²SCAN single point with band energies, 5 runs (12 atoms, 90 k-points): from 17 s (bands at 50 k-points) to 46 s (bands at 320 k-points) on 16 vCPUs (AMD EPYC), summing to 2.7 min.", "BoltzTraP2, band interpolation and Boltzmann transport, 3 runs (12 atoms, 6 bands): from 2 s (50 irreducible k-points) to 3 s (292 irreducible k-points) on 4 vCPUs (AMD EPYC), summing to 7 s.", "Together these used 43 vCPU-minutes."]}}